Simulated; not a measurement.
{"formula": "Pd4Pt5Al4", "space_group": "I4/m", "property": "Bader charges", "method": {"name": "r²SCAN, with Bader's analysis of the density", "program": "our DFT code", "known_error": "In our tests on over 100 crystals, our DFT code's and VASP's mean charges of an element differed by 0.01 e in the median, and by about 0.3 e at most, in perchlorates, where our DFT code's match a calculation with all the electrons."}, "notes": ["Sites are numbered by element in the order of the structure's list, and are given only where an element's atoms differ by 0.05 e or more.", "A Bader charge is not an oxidation state: in a salt it's usually smaller, and in an alloy it also counts how the atoms share the space.", "Our own script averages the atoms' charges, and gives any maximum of the density on a bond between two like atoms of a non-metal or metalloid to those atoms.", "Electrons between the atoms, as in an electride, count as an atom's unless the density has a maximum there.", "The values leave out spin–orbit coupling."], "values": {"mean_charges_e": {"Pd": -0.65, "Pt": -1.18, "Al": 2.12}, "charges_of_unlike_sites_e": {"Pt1": -1.1, "Pt2": -1.19}, "mean_basin_volumes_Å3": {"Pd": 17.5, "Pt": 19.9, "Al": 5.1}}, "structure": {"cell": {"a": 9.672, "c": 4.057}, "sites": [["Pd", "8h", 0.1016, 0.387, 0], ["Pt", "2a", 0, 0, 0], ["Pt", "8h", 0.3162, 0.5904, 0], ["Al", "8h", 0.1194, 0.7616, 0]], "relaxed_in": "r²SCAN", "starting_structure": "a calculated one from the Alexandria database"}, "ground_state": {"method": "r²SCAN", "program": "our DFT code", "energy_above_hull_meV_per_atom": 32, "magnetic_order": "none"}, "run_times": {"this_property": ["Our DFT code, r²SCAN single point with Bader charges (13 atoms, 648 k-points): 12 s on 16 vCPUs (AMD EPYC)."]}}